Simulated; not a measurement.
{"formula": "CaNTe", "space_group": "P2_1/c", "property": "effective masses", "method": {"name": "r²SCAN+rVV10 without spin–orbit coupling or phonons, as the bare bands' conductivity masses, averaged over each edge's carriers at 300 K", "program": "The DFT code and BoltzTraP2 26.3.1", "known_error": "In our tests against HSE06 with spin–orbit coupling, r²SCAN's mean masses were 8% off for the electrons of 12 semiconductors and 13% off for the holes of nine, which were mostly too light."}, "notes": ["A carrier's mass is the harmonic mean over directions.", "The distance to the next band is the least at one k-point, among the states within 0.1 eV of the edge.", "Spin–orbit coupling on its heavy atoms can change the masses markedly.", "Coordinates of k are in the reciprocal axes of the conventional cell.", "The remaining notes are on the crystal's structure and ground state.", "The gap in r²SCAN+rVV10 is typically 20 to 30% too narrow, by our tests.", "With spin–orbit coupling a gap in r²SCAN+rVV10 is usually too narrow, so it needn't be nearer the real one than the gap without."], "structure": {"cell": {"a": 9.361, "b": 4.4, "c": 8.878, "beta": 103.75}, "sites": [["Ca", "4e", 0.1619, 0.2485, 0.4156], ["N", "4e", 0.4471, 0.0596, 0.4868], ["Te", "4e", 0.1853, 0.7498, 0.1714]], "relaxed_in": "r²SCAN+rVV10", "starting_structure": "a calculated one from the Alexandria database"}, "values": {"electron_mass_mₑ": 1.5, "electron_masses_by_direction_mₑ": {"at 3° from c": 0.96, "along b": 1.3, "at 3° from the normal to the bc plane": 5.9}, "electron_density_of_states_mass_mₑ": 1.5, "effective_density_of_conduction_states_at_300_K_per_cm3": 4.4e+19, "conduction_bottom_at": "zone-boundary point k = (0.5, 0, 0)", "distance_to_the_next_conduction_band_eV": 0.17, "hole_mass_mₑ": 0.54, "hole_masses_by_direction_mₑ": {"along b": 0.25, "along c": 0.82, "normal to the bc plane": 3.2}, "hole_density_of_states_mass_mₑ": 0.8, "effective_density_of_valence_states_at_300_K_per_cm3": 1.8e+19, "valence_top_at": "Γ", "distance_to_the_next_valence_band_eV": 0.02}, "ground_state": {"method": "r²SCAN+rVV10", "program": "dft", "energy_above_hull_meV_per_atom": 102, "magnetic_order": "none"}, "run_times": {"this_property": ["r²SCAN+rVV10 single point with band energies, 6 runs (12 atoms, 30 k-points): from 8 s (bands at 48 k-points) to 20 s (bands at 320 k-points) on 16 vCPUs (AMD EPYC), summing to 90 s.", "BoltzTraP2, band interpolation and Boltzmann transport (12 atoms, 7 bands, 778 irreducible k-points): 24 s on 4 vCPUs (AMD EPYC).", "Together these used 26 vCPU-minutes."]}}